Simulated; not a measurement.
{"formula": "Ag2PtF6", "space_group": "R-3", "property": "refractive index and optical absorption", "method": {"name": "r²SCAN+rVV10 by independent particles, moved to HSE06's gap, without excitons, local fields, phonons or spin–orbit coupling", "program": "dft", "known_error": "In our tests on 54 crystals with direct gaps over 1.2 eV, it missed the refractive index measured below the gap by 3% on average, while Abbe numbers were about a quarter too high, and absorption near the edge was often only half the measured."}, "notes": ["Local fields would lower the index and the absorption most for light polarised perpendicular to its layers. In our tests on four layered semiconductors, that index less the one within the layers was 0.2 to 0.6 too high, so a large birefringence may be half the real one, and a small one many times too small or of the wrong sign. If p, d or f levels of Pt form a band edge, spin–orbit coupling mixes them, which can brighten a weak or forbidden transition, though not one that parity forbids.", "If this gap lies between the filled and the empty d levels of Pt, excitations within that shell can absorb light far below it.", "The onsets share the error of HSE06's gap. We have no test on such crystals, and in our tests on nine compounds of Pd, Pt or Ir without moments, none an oxide, fluoride or chloride, HSE06 missed the measured gap by 0.3 eV on average, either way.", "Coordinates of k are in the reciprocal axes of the conventional cell.", "The remaining notes are on the crystal's structure and ground state.", "r²SCAN+rVV10 puts Cu's and Ag's filled d levels too high, so such a compound's gap is typically 1 to 2 eV too narrow, and can close."], "caution": "The crystal's structure or ground state is in some doubt; see the notes after the results.", "structure": {"cell": {"a": 6.052, "c": 11.534}, "sites": [["Ag", "6c", 0, 0, 0.2899], ["Pt", "3a", 0, 0, 0], ["F", "18f", 0.0412, 0.2926, 0.0879]], "relaxed_in": "r²SCAN+rVV10", "starting_structure": "a calculated one, made by putting other elements into a structure from the Materials Project or the Crystallography Open Database and relaxing it with the learned potential PET-OMat"}, "values": {"refractive_index_at_long_wavelengths": 1.79, "electronic_permittivity": 3.2, "refractive_index_at_589_nm": 1.82, "refractive_index_at_589_nm_by_polarisation": {"across c": 1.86, "along c": 1.75}, "birefringence_at_long_wavelengths": 0.089, "birefringence_at_589_nm": 0.106, "abbe_number": 30, "onset_of_direct_absorption_at_1_per_μm_eV": 4.26, "onset_above_band_gap_eV": 0.07, "onset_of_direct_absorption_at_10_per_μm_eV": 4.34, "direct_absorption_at_589_nm_per_μm": 0, "efficiency_of_an_ideal_solar_cell_0.5_μm_thick_by_direct_absorption_percent": 0.0}, "ground_state": {"method": "r²SCAN+rVV10", "program": "dft", "energy_above_hull_meV_per_atom": 0, "magnetic_order": "none"}, "notes_on_the_results": {"notes": ["Every transition is moved up by 1.62 eV, which makes the least direct gap 4.24 eV, as in HSE06. The band gap in HSE06 is 4.20 eV, and without phonons nothing is absorbed between the two.", "The transition across r²SCAN+rVV10's least direct gap, at the zone-boundary point k = (0, 0.5, 1), is forbidden or nearly so: its Kane energy 2|p|²/m is under 0.01 eV. No transition at that point up to 3.0 eV higher has a mean Kane energy of 1 eV. But absorption is strong just above that gap, so the transition across the least direct gap doesn't describe the edge.", "The polarisations' onsets lie close together: their spread, from where one reaches 1 per μm to where all do, is 0.02 eV.", "Up to 11 eV, the mean ε₂, smoothed, has peaks of 2.4 at 4.7 eV, 0.45 at 5.6 eV, 4.2 at 7.5 eV and 5.9 at 9.1 eV.", "The remaining notes are on the crystal's structure and ground state.", "The crystal's relaxation moved far from the starting structure."]}, "run_times": {"this_property": ["HSE06 single point with band energies (9 atoms, 80 k-points, bands at 3 k-points): 17 s on 16 vCPUs (AMD EPYC).", "r²SCAN+rVV10 single point with independent-particle optics, 2 runs (9 atoms, 162 k-points): 16 s (1 k-point for the optics, 20 empty bands) and 2.3 min (33 empty bands) on 4 vCPUs (AMD EPYC).", "Together these used 15 vCPU-minutes."]}}